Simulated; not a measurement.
{"formula": "Pb2OI2", "space_group": "C2/m", "property": "Bader charges", "method": {"name": "r²SCAN+rVV10, with Bader's analysis of the density", "program": "our DFT code", "known_error": "In our tests on over 100 crystals, our DFT code's and VASP's mean charges of an element differed by 0.01 e in the median, and by about 0.3 e at most, in perchlorates, where our DFT code's match a calculation with all the electrons."}, "notes": ["Sites are numbered by element in the order of the structure's list, and are given only where an element's atoms differ by 0.05 e or more.", "A Bader charge is not an oxidation state: in a salt it's usually smaller, and in an alloy it also counts how the atoms share the space.", "Our own script averages the atoms' charges, and gives any maximum of the density on a bond between two like atoms of a non-metal or metalloid to those atoms.", "The values leave out spin–orbit coupling.", "The remaining notes are on the crystal's structure and ground state.", "The gap in r²SCAN+rVV10 is typically 20 to 30% too narrow, by our tests.", "With spin–orbit coupling a gap in r²SCAN+rVV10 is usually too narrow, so it needn't be nearer the real one than the gap without."], "values": {"mean_charges_e": {"Pb": 1.18, "O": -1.22, "I": -0.57}, "charges_of_unlike_sites_e": {"Pb1": 1.23, "Pb2": 1.12}, "mean_basin_volumes_Å3": {"Pb": 27.3, "O": 17.4, "I": 48.3}}, "structure": {"cell": {"a": 13.206, "b": 6.571, "c": 9.584, "beta": 125.83}, "sites": [["Pb", "4i", 0.0595, 0, 0.3771], ["Pb", "4i", 0.3087, 0, 0.8795], ["O", "4i", 0.1204, 0, 0.6494], ["I", "4i", 0.1858, 0, 0.0909], ["I", "4i", 0.4079, 0, 0.6365]], "relaxed_in": "r²SCAN+rVV10", "starting_structure": "a calculated one from the Alexandria database"}, "ground_state": {"method": "r²SCAN+rVV10", "program": "our DFT code", "energy_above_hull_meV_per_atom": 40, "magnetic_order": "none"}, "run_times": {"this_property": ["Our DFT code, r²SCAN+rVV10 single point with Bader charges (10 atoms, 120 k-points): 11 s on 16 vCPUs (Intel Xeon)."]}}